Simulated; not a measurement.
{"formula": "Cs3Al2H9", "space_group": "P6_3/mmc", "property": "orbital make-up of the electronic states", "method": {"name": "r²SCAN, with Löwdin's projections of the states", "program": "our DFT code", "known_error": "In our tests on 61 crystals, our DFT code and VASP agreed within 0.05 eV on a centre and 1 point on a share nine times in ten, but another choice of orbitals often changes a share by 10 to 60% of itself, and typically moves a centre by 0.1 eV, or by 0.3 for an early metal's d and 0.7 for a metal's p."}, "notes": ["Our DFT code projects the states on free atoms' orbitals, made orthogonal by Löwdin's method, and our own script averages over energy, so counts and shares are approximate.", "A shell's centre is the mean energy of the middle 80% of its filled states, over all its element's atoms, and its marks are the means around their 10% and 90% points. Its count includes its share of the bonds, so a formally empty shell has one too.", "Energies are from the valence-band top, and states are counted down to −12 eV, or −17 for Cs 5p and Al 3p. A shell may have gaps between its marks, so its centre is a mean and needn't be a level. Weight in a distant band can pull a mark far out, and the centre too.", "The shares of the highest filled and the lowest empty state are means over any states that are degenerate with them. Those within 0.3 eV can differ, since a flatter band nearby can outweigh that state.", "The empty d shell of Cs isn't projected on, so the other atoms' shares take in part of that weight.", "These states are calculated without spin–orbit coupling, which would split Cs 5p.", "The remaining notes are on the crystal's structure and ground state.", "The gap in r²SCAN is typically 20 to 30% too narrow, by our tests."], "caution": "Some of these results are doubtful; see the notes after them.", "structure": {"cell": {"a": 6.261, "c": 14.815}, "sites": [["Cs", "2b", 0, 0, 0.25], ["Cs", "4f", "1/3", "2/3", 0.0822], ["Al", "4f", "1/3", "2/3", 0.6626], ["H", "6h", 0.5444, 0.0888, 0.25], ["H", "12k", 0.1981, 0.3962, 0.6069]], "relaxed_in": "r²SCAN", "starting_structure": "a calculated one from the Alexandria database"}, "values": {"filled_shells": {"Cs 5p": {"electrons_per_atom": 6.0, "centre_eV": -7.6, "lower_mark_eV": -8.1, "upper_mark_eV": -6.7}, "Al 3p": {"electrons_per_atom": 2.0, "centre_eV": -2.62, "lower_mark_eV": -6.6, "upper_mark_eV": -1.2}, "H 1s": {"electrons_per_atom": 1.3, "centre_eV": -1.73, "lower_mark_eV": -5.6, "upper_mark_eV": -0.1}}, "shares_within_0.3_eV_of_the_valence_band_top_percent": {"H 1s": 95, "Al 3p": 1, "the rest": 4}, "shares_within_0.3_eV_of_the_conduction_band_bottom_percent": {"Al 3p": 3, "H 1s": 2, "the rest": 95}, "shares_of_the_highest_filled_state_percent": {"H 1s": 97, "the rest": 2}, "shares_of_the_lowest_empty_state_percent": {"Al 3p": 3, "H 1s": 1, "the rest": 96}}, "ground_state": {"method": "r²SCAN", "program": "our DFT code", "energy_above_hull_meV_per_atom": 0, "magnetic_order": "none"}, "notes_on_the_results": {"notes": ["The highest energy at which Cs 5p holds most of the states is −7.21 eV, and the next band begins 0.15 eV above that.", "The rest of the states lies in shells that aren't named, such as most elements' outer s, or in no orbital, as between the atoms. At the conduction-band bottom it is so large that the named shells are a poor description. Most metals' empty p shells aren't projected on, so their neighbours' counts and shares take in part of that weight."]}, "run_times": {"this_property": ["Our DFT code, r²SCAN single point with density of states (28 atoms, 75 k-points, 400-point k-mesh for the density of states): 19 s on 16 vCPUs (Intel Xeon)."]}}